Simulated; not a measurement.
{"formula": "Y3ReO7", "space_group": "C222_1", "property": "piezoelectric response", "method": {"name": "r²SCAN, from the Berry phases and stresses of strained cells, the Born charges and the vibrations at Γ, at 0 K, with those charges from Berry phases, and with the electronic permittivity in HSE06, in its magnetic order", "program": "dft", "known_error": "In our tests of r²SCAN on three crystals like wurtzite, d₃₃ was 2 to 20% from the measured one, and a soft crystal's coefficients, or those whose electrons' and atoms' parts largely cancel, can be much further off; none of those tests was on a magnet."}, "notes": ["Perturbation theory here doesn't take r²SCAN with spin, so the electronic permittivity, on which k² and g rest in part, is HSE06's. In our tests HSE06's electronic permittivity was 5% below the measured one in MnO, and 7 to 25% below PBEsol+U's in four oxides.", "The coefficients are the independent ones of one domain, in Voigt's notation, with x along a and y in the plane of a and b. e is for a held strain, and d for a free crystal. Both change sign in the inverted crystal.", "The values leave out spin–orbit coupling.", "The remaining notes are on the crystal's structure and ground state.", "The magnetic orders were compared without spin–orbit coupling, which is strong on Re, and can change which is lowest.", "r²SCAN can choose the wrong magnetic order, or give one to a crystal that really has none."], "caution": "Some of these results are doubtful; see the notes after them.", "structure": {"cell": {"a": 7.478, "b": 10.467, "c": 7.395}, "sites": [["Y", "4a", 0.0379, 0, 0], ["Y", "8c", 0.2321, 0.2676, 0.7569], ["Re", "4a", 0.502, 0, 0], ["O", "4b", 0, 0.13, 0.25], ["O", "4b", 0, 0.5727, 0.25], ["O", "4b", 0, 0.8631, 0.25], ["O", "8c", 0.1748, 0.3705, 0.038], ["O", "8c", 0.2029, 0.378, 0.4762]], "relaxed_in": "r²SCAN", "starting_structure": "a calculated one from the Materials Cloud three-dimensional crystals database, as copied in the data set Massive Atomic Diversity"}, "values": {"largest_longitudinal_e_C_per_m2": 0.03, "largest_longitudinal_d_pC_per_N": 0.2, "largest_shear_d_pC_per_N": 0.9, "size_of_hydrostatic_d_pC_per_N": 0.0, "largest_longitudinal_g_mV_m_per_N": 1.2, "largest_thickness_coupling_k2_percent": 0.0, "largest_shear_thickness_coupling_k2_percent": 0.0, "largest_clamped_film_e31f_C_per_m2": 0.06, "largest_harvesting_figure_GPa": 0.03, "e_C_per_m2": {"e14": -0.03, "e25": 0.04, "e36": 0.06}, "d_pC_per_N": {"d14": -0.4, "d25": 0.5, "d36": 0.9}, "elastic_constants_GPa": {"C11": 193, "C12": 85.0, "C13": 106, "C22": 302, "C23": 123, "C33": 310, "C44": 94.7, "C55": 82.4, "C66": 68.7}}, "ground_state": {"method": "r²SCAN", "program": "dft", "energy_above_hull_meV_per_atom": 24, "magnetic_order": "antiferromagnetic"}, "notes_on_the_results": {"notes": ["The longitudinal e is largest in size along (x, y, z) = (0.58, 0.58, 0.58), at +0.03 C/m². Of that, +0.07 comes from the electrons with the atoms held, and −0.04 from the atoms' shifts.", "A plate's most nearly longitudinal thickness vibration has a coupling k² of under 0.1%, however the plate is cut. A shear thickness vibration's k² is under 0.1% in any cut.", "In a film that its substrate holds in the plane, the transverse coefficient e₃₁,f, which is the charge on its faces for a stretch in the plane, is up to 0.06 C/m² in size, with the film's normal along c. With that normal, e₃₁,f is −0.06 C/m² for a stretch along (x, y, z) = (0.71, −0.71, 0.00), against +0.06 for one across that. Of the −0.06, −0.04 comes from the electrons with the atoms held, and −0.02 from the atoms' shifts. The harvesting figure e₃₁,f²/ε is under 0.1 GPa.", "In size, the largest longitudinal d is 0.2 pC/N, along (x, y, z) = (0.58, 0.58, 0.58). The largest voltage coefficient g of a plate with electrodes on its faces, which is d over the free crystal's permittivity, both along its normal, is 1.2 mV m/N, along (x, y, z) = (0.55, 0.55, 0.63). The largest shear coefficient of any cut is 0.9 pC/N in size, with the field along c, and the shear in the plane normal to the field. The crystal isn't polar, so an equal pressure on all sides gives no polarisation.", "No total e here reaches 0.1 C/m², and two programs' values can differ by 0.02 C/m², so e and the figures that follow from it are rough.", "For comparison, the crystal was relaxed again and calculated wholly in PBEsol, with a U of 2.5 eV on Re. Its volume there is 1.5% smaller. Its gap on the k-mesh is then 0.90 eV. That gives a largest longitudinal e of 0.02 C/m² and d of 0.2 pC/N. That relaxation, and any run in PBEsol with phonons or Berry phases, count in this record's times, but not in its values.", "The remaining notes are on the crystal's structure and ground state.", "Without a U, the gap in r²SCAN of a compound with moments on an open d shell can be several times too narrow."]}, "run_times": {"this_property": ["r²SCAN finite-difference Γ-point phonons with their ground state (22 atoms, 128 k-points, spin-polarised): 56 min on 16 vCPUs (Intel Xeon).", "r²SCAN single point with Berry-phase polarisation, 44 runs (22 atoms, spin-polarised): from 34 s (180 k-points) to 4.2 min (294 k-points) on 16 vCPUs, summing to 66 min.", "HSE06 single point (22 atoms, 32 k-points, spin-polarised): 95 s on 16 vCPUs (Intel Xeon).", "HSE06 DFPT permittivity and Born charges with their ground state (22 atoms, 32 k-points, further k-points of its own for the field's response, spin-polarised): 17 min on 32 vCPUs (Intel Xeon).", "PBEsol+U single point, 4 runs (22 atoms, spin-polarised): from 15 s (16 k-points, light settings) to 39 s (36 k-points) on 4 vCPUs (Intel Xeon), summing to 1.7 min.", "PBEsol+U single point (22 atoms, 128 k-points, spin-polarised): 28 s on 16 vCPUs (Intel Xeon).", "PBEsol+U search for the lowest filling of the orbitals, 2 runs (22 atoms, 8 k-points, spin-polarised, light settings): 14 to 86 s each on 4 vCPUs (Intel Xeon).", "PBEsol+U relaxation (22 atoms, 60 k-points, spin-polarised, 6 steps): 21 s on 16 vCPUs (AMD EPYC).", "PBEsol+U single point with band energies, 2 runs (22 atoms, 128 k-points, spin-polarised): 35 s (bands at 10 k-points) and 87 s (bands at 144 k-points) on 16 vCPUs (Intel Xeon).", "PBEsol+U DFPT Γ-point phonons, permittivity and Born charges with their ground state (22 atoms, 72 k-points, further k-points of its own for the field's response, spin-polarised): 6.0 min on 16 vCPUs (Intel Xeon).", "PBEsol+U single point with Berry-phase polarisation, 7 runs (22 atoms, 294 k-points, spin-polarised): 82 s to 2.9 min each on 16 vCPUs, summing to 13 min.", "Together these used 48 vCPU-hours."]}}